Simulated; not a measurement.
{"step": "Ru(EtCp)(dmpd)* + H* → Ru(dmpd)* + EtCpH*", "abbreviations": {"dmpd": "2,4-dimethylpentadienyl, C7H11", "EtCpH": "1-ethylcyclopentadiene, C7H10", "EtCp": "ethylcyclopentadienyl, C7H9"}, "face": "Ru(0001)", "about": "Part of a network of reactions for the thermal atomic layer deposition of Ru on itself. The slab was cut from the crystal at rev-vdW-DF2's lattice (a = 2.711, c = 4.276 Å), and is 6.4 Å thick, with its lowest 50% of atoms held. In rev-vdW-DF2's tests of this slab with Cl, CO and an adatom, a finer k-mesh than the energies' moved an energy of adsorption by up to 0.01 eV (0.5%), a wider cell (where the site was the same) by 0.01 eV (0.6%), and more held layers by 0.07 eV (3.3%), where the percentages are of those energies' mean size.", "method": "Plane-wave PAW DFT in our DFT code. rev-vdW-DF2 made the structures and vibrations, from starts that learned potentials proposed, and r²SCAN+rVV10, optB88-vdW and RPBE are single points on those structures. optB88-vdW is close kin to rev-vdW-DF2, so their agreement shows little, and RPBE has no dispersion, so it binds large fragments too weakly. A star marks what is adsorbed. Each fragment is alone in its cell on a clean face, where a film that grows is crowded and rough. Energies are electronic, with no zero-point energy unless they say so. The slab is Ru100, with its lowest 50 atoms held, in a cell of 1.59 nm² by 27.5 Å, with a dipole correction. Its k-mesh is 2×2 shifted for structures and 3×3 shifted for energies, which are extrapolated from a Gaussian smearing of 0.2 eV. Each energy had a search for lower electronic states. rev-vdW-DF2's also tested for a magnet, and the other methods have spin only where it found one. Wavenumbers are with the slab held still, so by the reduced mass the stretch of a bond to one of its atoms is too low, by up to about half where that atom is much the lighter. Reactants and products are each at their lowest found, and apart, from runs that aren't among those timed here. For a metal complex that any cycle doses, a whole silane, H2, O2, O3 and N2O, that is only among the forms in which it lands from the gas. Atoms count as bonded within 1.22 times the sum of their covalent radii plus 0.1 Å, and hollows of different stacking aren't told apart.", "search": "The learned potential PET-MAD began 64 scans, and refined the lowest. Another learned potential climbed from 32 copies of the lowest tops. DFT tried 2 of the lowest paths, and a lower one may exist. Moves between sites and conformers are taken to be faster than the step. One calculator jumped between all these structures, which is the likely cause of any warning on its trajectory's energy.", "known_errors": ["Against 15 barriers of small molecules on Ru, Rh, Ir and NiAl, derived from measurements (three are those of functionals that match molecular beams, one of them RPBE), the mean absolute error was 0.41 eV (46% of the mean size) in rev-vdW-DF2, 0.50 (55%) in r²SCAN+rVV10, 0.35 (39%) in optB88-vdW and 0.16 (18%) in RPBE. On average rev-vdW-DF2 put the 7 from the gas 0.56 eV (77%) too low, the 5 splittings on the surface 0.29 eV (31%) too low and the 3 recombinations 0.28 eV (22%) too high. In rev-vdW-DF2, 29 differences between them of over 0.2 eV (0.87 on average) were 58% off, and 86% had the right sign. So rev-vdW-DF2 missed our pass mark (0.2 eV and 25%, with differences under 50% off and 85% right in sign). RPBE met it. Trends between faces are barely tested. No measured case had a halogen, a precursor or a large ligand, or was on Mo or a silicide.", "In all 26 whole reactions that were checked against tabulated enthalpies (of metal halides, carbonyls and RuO₄), all four methods put the way from the gaseous precursor to the film too far uphill, by a mean 1.6 to 1.9 eV a molecule (47% to 57% of the mean size). Their spread doesn't show this error, and how it's shared among the steps is unknown.", "A random 162 steps were searched again on PET-MAD alone, about three times as hard and from another seed. In rev-vdW-DF2 its top was over 0.1 eV lower (about 14% of a typical barrier) in 24, and that much higher in 11. Only 10 of the lower ones were converged saddles that lead to the products, and those were at most 0.5 eV lower.", "As a test of the program alone, VASP made r²SCAN+rVV10 single points on the same structures for 1099 steps of smaller fragments without spin. Its barriers differed from our DFT code's by a mean 0.004 eV (0.6% of their mean size), and by at most 0.03."], "outcome": "On the lowest proposed path DFT couldn't converge this step's saddle, so the barrier is only an estimate, which may be too high or too low. The top is no stationary point: DFT relaxed it with its reacting coordinates held where PET-MAD's path was highest, and with springs on any other bond within the adsorbate that was about to part. ", "reaction_energy_eV": {"rev-vdW-DF2": -1.75, "r²SCAN+rVV10": -1.93, "optB88-vdW": -1.64, "RPBE": -0.71, "range": "1.22 eV, 81% of their mean size (0.29 eV without RPBE)", "signs": "agree"}, "in_rev-vdW-DF2": {"apart": {"Ru(EtCp)(dmpd)*": "C to 1 Ru (×2)", "H*": "H to 3 Ru", "Ru(dmpd)*": "Ru to 4 Ru; C to 1 Ru; C to 3 Ru", "EtCpH*": "C to 1 Ru (×4); H to 1 Ru"}, "at_the_top": {"bonds_to_the_slab_Å": {"Ru1–Ru(s)": [2.9, 3.02], "C2–Ru(s)": [2.13], "H3–Ru(s)": [1.99], "C10–Ru(s)": [2.17], "C12–Ru(s)": [2.52], "C13–Ru(s)": [2.17, 2.22, 2.41], "H15–Ru(s)": [1.83], "H36–Ru(s)": [1.89, 1.9, 1.98]}, "own_bonds_Å": {"Ru1–C2": 2.28, "Ru1–H3": 1.83, "C2–H3": 1.27, "Ru1–C5": 2.2, "C2–C5": 1.42, "C5–C6": 1.51, "C5–C10": 1.51, "Ru1–C12": 2.2, "C10–C12": 1.54, "C12–C13": 1.52, "C13–H15": 1.21, "C12–C16": 1.52, "C20–C24": 1.54, "Ru1–C27": 2.29, "C24–C27": 1.5, "Ru1–C28": 2.27, "C27–C28": 1.43, "Ru1–C30": 2.25, "C28–C30": 1.44, "Ru1–C32": 2.22, "C30–C32": 1.43, "Ru1–C34": 2.22, "C27–C34": 1.43, "C32–C34": 1.43}, "bader_charge_e": -0.67, "bader_charges_e": {"Ru1": 0.58, "C2": -0.27, "C5": -0.07, "C6": 0.03, "C10": -0.23, "C12": -0.07, "C13": -0.35, "C16": 0.02, "C20": 0.03, "C24": 0.08, "C27": -0.07, "C28": -0.12, "C30": -0.1, "C32": -0.1, "C34": -0.11}, "work_function_eV": {"clean": 5.29, "with_it": 3.91}, "d_band_centre_of_the_bonded_atoms_when_clean_eV": -1.46, "largest_move_of_a_slab_atom_Å": 0.27, "wavenumbers_cm-1": "4 35 48 77 85 99 105 133 148 155 169 182 209 215 230 269 282 288 313 323 328 342 346 377 391 426 433 473 499 520 542 557 604 610 625 643 699 761 780 785 788 804 814 818 840 877 880 889 922 931 955 963 987 994 998 1021 1024 1027 1031 1043 1045 1067 1087 1135 1154 1161 1192 1198 1215 1248 1253 1294 1337 1341 1348 1352 1357 1364 1378 1382 1391 1418 1422 1432 1438 1444 1446 1450 1466 1924 2653 2677 2886 2910 2946 2951 2981 2984 2995 3010 3017 3023 3024 3032 3063 3117 3132 3140"}}, "notes": ["Ru(EtCp)(dmpd)* is taken as it lands from the gas, with no full bond from its Ru to the slab. A form with one may be much lower, and may be the one in which it lands on another face.", "Whatever has over nine atoms other than H is in a wider cell than the rest. Each energy is taken against its own cell's clean slab."], "run_times": ["a search for a fragment's poses with the learned potential PET-MAD (135 atoms): 786 s on 16 vCPUs (AMD EPYC).", "a search for a step's saddles with the learned potential PET-MAD (136 atoms): 5,216 s on 16 vCPUs (AMD EPYC).", "rev-vdW-DF2 search for a saddle and its ends in our DFT code, with the learned potential PET-MAD choosing the steps (136 atoms): 13,854 s on 16 vCPUs (AMD EPYC).", "rev-vdW-DF2 relaxation of a slab in our DFT code (100 atoms): 82 s on 16 vCPUs (AMD EPYC).", "rev-vdW-DF2 single point on a slab in our DFT code, with a search for lower electronic states, 3 runs (100 to 136 atoms): 43 to 1,200 s each on 16 vCPUs (AMD EPYC).", "r²SCAN+rVV10 single point on a slab in our DFT code, with a search for lower electronic states, 2 runs (100 to 136 atoms): 330 to 489 s each on 16 vCPUs (AMD EPYC).", "optB88-vdW single point on a slab in our DFT code, with a search for lower electronic states, 2 runs (100 to 136 atoms): 94 to 186 s each on 16 vCPUs (AMD EPYC).", "RPBE single point on a slab in our DFT code, with a search for lower electronic states, 2 runs (100 to 136 atoms): 73 to 108 s each on 16 vCPUs (AMD EPYC).", "searches for saddles and their ends with a learned potential, and not DFT (136 atoms): 34 s on one shared H100.", "rev-vdW-DF2 force constants of an adsorbate by finite differences in our DFT code, 6 runs (136 atoms): 1,595 to 2,072 s each on 16 vCPUs (AMD EPYC)."]}